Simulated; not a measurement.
{"series": "added X (6.9 per nm², or 1/2 for each (1×1) cell of the unreconstructed face), on bare Au(111)", "what_changes": "the halogen X", "about": "These values are gathered from the members' own records, and the series may have further members that aren't given here. A pair of members is compared in the methods that have both. The methods disagree on it if two put it in opposite orders, each by more than any stated margin, and it's otherwise too close to tell if one is within that margin. Signs are counted likewise. A percentage is null where the mean size is within the margin. Agreement between methods doesn't show that they're right.", "quantities": [{"quantity": "the mean energy of 1/2 X₂(g) → X(surface), in eV", "methods_and_checks": ["r²SCAN+rVV10, on the lowest structures that a search on learned potentials and DFT's relaxations found. A mean or a change counts from the starting surface. RPBE and rev-vdW-DF2 are single points on the r²SCAN+rVV10 structures and lattice, and of those only rev-vdW-DF2 has dispersion. The cell keeps the untreated lattice, so a modified layer can be strained. Energies have no zero-point, thermal or spin–orbit terms, and none is a barrier. Against measurements, r²SCAN+rVV10 overbound atoms on metals by a mean 12% of their bonds (28% for halogens), where RPBE erred by 5%, and its shifts of levels were off by 38%. Both missed our marks."], "members": [{"member": "F", "note": "Back bonds broken in the cell: 8. Added atoms that lie beneath a neighbour: 0. Atoms other than H, N, O, S and halogens that lie over 1.2 Å from the starting places that they best match: 1 Au (up to 5.0 Å; 1 lifted by over 1.5 Å, and at most 2.3). New bonds among the surface's own atoms: 1 Au–Au.", "r²SCAN+rVV10": -1.86, "RPBE": -1.37, "rev-vdW-DF2": -1.65}, {"member": "Cl", "note": "Back bonds broken in the cell: 8. Added atoms that lie beneath a neighbour: 0. Atoms other than H, N, O, S and halogens that lie over 1.2 Å from the starting places that they best match: 1 Au (up to 5.2 Å; 1 lifted by over 1.5 Å, and at most 2.4). New bonds among the surface's own atoms: 1 Au–Au.", "r²SCAN+rVV10": -1.2, "RPBE": -0.54, "rev-vdW-DF2": -0.99}], "agreement": {"margin": 0.03, "all methods": {"on_each_member's_sign": {"agree": 2, "disagree": 0}, "on_each_pair's_order": {"agree": 1, "disagree": 0}}, "RPBE against r²SCAN+rVV10": {"on_each_member's_sign": {"agree": 2, "disagree": 0}, "on_each_pair's_order": {"agree": 1, "disagree": 0}, "mean_difference": 0.575, "mean_absolute_difference_as_percent_of_the_mean_size": 37.6, "mean_absolute_difference_in_changes_between_members_as_percent_of_their_mean_size": 25.8}, "rev-vdW-DF2 against r²SCAN+rVV10": {"on_each_member's_sign": {"agree": 2, "disagree": 0}, "on_each_pair's_order": {"agree": 1, "disagree": 0}, "mean_difference": 0.21, "mean_absolute_difference_as_percent_of_the_mean_size": 13.7, "mean_absolute_difference_in_changes_between_members_as_percent_of_their_mean_size": 0.0}}}, {"quantity": "the change of the work function, in eV", "methods_and_checks": ["r²SCAN+rVV10, on the lowest structures that a search on learned potentials and DFT's relaxations found. A mean or a change counts from the starting surface. RPBE and rev-vdW-DF2 are single points on the r²SCAN+rVV10 structures and lattice, and of those only rev-vdW-DF2 has dispersion. The cell keeps the untreated lattice, so a modified layer can be strained. Energies have no zero-point, thermal or spin–orbit terms, and none is a barrier. Against measurements, r²SCAN+rVV10 overbound atoms on metals by a mean 12% of their bonds (28% for halogens), where RPBE erred by 5%, and its shifts of levels were off by 38%. Both missed our marks. A rebuilt layer's shift of levels depends on the structure that its search ended in, which all the methods share. In 76 such layers a second search moved it by a mean 22% (0.24 eV) in r²SCAN+rVV10, and by up to 2 eV, with a change of sign. It moved 78 plain overlayers' shifts by a mean 4%, and seven of those by 0.05 to 0.5 eV."], "members": [{"member": "F", "r²SCAN+rVV10": 1.56, "RPBE": 1.5, "rev-vdW-DF2": 1.45}, {"member": "Cl", "r²SCAN+rVV10": 0.91, "RPBE": 0.9, "rev-vdW-DF2": 0.75}], "agreement": {"margin": 0.03, "all methods": {"on_each_member's_sign": {"agree": 2, "disagree": 0}, "on_each_pair's_order": {"agree": 1, "disagree": 0}}, "RPBE against r²SCAN+rVV10": {"on_each_member's_sign": {"agree": 2, "disagree": 0}, "on_each_pair's_order": {"agree": 1, "disagree": 0}, "mean_difference": -0.035, "mean_absolute_difference_as_percent_of_the_mean_size": 2.8, "mean_absolute_difference_in_changes_between_members_as_percent_of_their_mean_size": 7.7}, "rev-vdW-DF2 against r²SCAN+rVV10": {"on_each_member's_sign": {"agree": 2, "disagree": 0}, "on_each_pair's_order": {"agree": 1, "disagree": 0}, "mean_difference": -0.135, "mean_absolute_difference_as_percent_of_the_mean_size": 10.9, "mean_absolute_difference_in_changes_between_members_as_percent_of_their_mean_size": 7.7}}}, {"quantity": "the energy to take off Au(g), in eV", "methods_and_checks": ["r²SCAN+rVV10. Each value is one local removal from the lowest structure that a search found, with ligands from within 5 Å. What stays behind was only relaxed, so a value is an upper bound, and can jump by several eV between members with the atom that was within reach and how well its hole heals. All the methods share those structures, so their agreement doesn't make such a jump a trend in etching. None has been checked against a measurement. RPBE and rev-vdW-DF2 are single points on the r²SCAN+rVV10 structures and lattice, and of those only rev-vdW-DF2 has dispersion. The cell keeps the untreated lattice, so a modified layer can be strained. Energies have no zero-point, thermal or spin–orbit terms, and none is a barrier."], "members": [{"member": "F", "note": "Bonds cut: 7 Au–Au and 1 Au–F.", "r²SCAN+rVV10": 4.09, "RPBE": 2.45, "rev-vdW-DF2": 3.56}, {"member": "Cl", "note": "Bonds cut: 8 Au–Au and 1 Au–Cl.", "r²SCAN+rVV10": 3.98, "RPBE": 2.35, "rev-vdW-DF2": 3.47}], "agreement": {"margin": 0.03, "all methods": {"on_each_member's_sign": {"agree": 2, "disagree": 0}, "on_each_pair's_order": {"agree": 1, "disagree": 0}}, "RPBE against r²SCAN+rVV10": {"on_each_member's_sign": {"agree": 2, "disagree": 0}, "on_each_pair's_order": {"agree": 1, "disagree": 0}, "mean_difference": -1.63, "mean_absolute_difference_as_percent_of_the_mean_size": 40.5, "mean_absolute_difference_in_changes_between_members_as_percent_of_their_mean_size": 9.1}, "rev-vdW-DF2 against r²SCAN+rVV10": {"on_each_member's_sign": {"agree": 2, "disagree": 0}, "on_each_pair's_order": {"agree": 1, "disagree": 0}, "mean_difference": -0.52, "mean_absolute_difference_as_percent_of_the_mean_size": 12.9, "mean_absolute_difference_in_changes_between_members_as_percent_of_their_mean_size": 18.2}}}, {"quantity": "the energy to take off AuX(g), in eV", "methods_and_checks": ["r²SCAN+rVV10. Each value is one local removal from the lowest structure that a search found, with ligands from within 5 Å. What stays behind was only relaxed, so a value is an upper bound, and can jump by several eV between members with the atom that was within reach and how well its hole heals. All the methods share those structures, so their agreement doesn't make such a jump a trend in etching. None has been checked against a measurement. RPBE and rev-vdW-DF2 are single points on the r²SCAN+rVV10 structures and lattice, and of those only rev-vdW-DF2 has dispersion. The cell keeps the untreated lattice, so a modified layer can be strained. Energies have no zero-point, thermal or spin–orbit terms, and none is a barrier."], "members": [{"member": "F", "note": "Bonds cut: 2 Au–Au and 2 Au–F. It had 1 of its 1 ligand already.", "r²SCAN+rVV10": 3.34, "RPBE": 2.07, "rev-vdW-DF2": 2.93}, {"member": "Cl", "note": "Bonds cut: 2 Au–Au and 2 Au–Cl. It had 1 of its 1 ligand already.", "r²SCAN+rVV10": 3.1, "RPBE": 1.48, "rev-vdW-DF2": 2.66}], "agreement": {"margin": 0.03, "all methods": {"on_each_member's_sign": {"agree": 2, "disagree": 0}, "on_each_pair's_order": {"agree": 1, "disagree": 0}}, "RPBE against r²SCAN+rVV10": {"on_each_member's_sign": {"agree": 2, "disagree": 0}, "on_each_pair's_order": {"agree": 1, "disagree": 0}, "mean_difference": -1.45, "mean_absolute_difference_as_percent_of_the_mean_size": 44.9, "mean_absolute_difference_in_changes_between_members_as_percent_of_their_mean_size": 145.8}, "rev-vdW-DF2 against r²SCAN+rVV10": {"on_each_member's_sign": {"agree": 2, "disagree": 0}, "on_each_pair's_order": {"agree": 1, "disagree": 0}, "mean_difference": -0.425, "mean_absolute_difference_as_percent_of_the_mean_size": 13.2, "mean_absolute_difference_in_changes_between_members_as_percent_of_their_mean_size": 12.5}}}, {"quantity": "the energy to take off AuX₃(g), in eV", "methods_and_checks": ["r²SCAN+rVV10. Each value is one local removal from the lowest structure that a search found, with ligands from within 5 Å. What stays behind was only relaxed, so a value is an upper bound, and can jump by several eV between members with the atom that was within reach and how well its hole heals. All the methods share those structures, so their agreement doesn't make such a jump a trend in etching. None has been checked against a measurement. RPBE and rev-vdW-DF2 are single points on the r²SCAN+rVV10 structures and lattice, and of those only rev-vdW-DF2 has dispersion. The cell keeps the untreated lattice, so a modified layer can be strained. Energies have no zero-point, thermal or spin–orbit terms, and none is a barrier."], "members": [{"member": "F", "note": "Bonds cut: 2 Au–Au and 4 Au–F. It had 2 of its 3 ligands, and took 1 from other atoms.", "r²SCAN+rVV10": 3.53, "RPBE": 1.67, "rev-vdW-DF2": 2.94}, {"member": "Cl", "note": "Bonds cut: 2 Au–Au and 4 Au–Cl. It had 2 of its 3 ligands, and took 1 from other atoms.", "r²SCAN+rVV10": 3.8, "RPBE": 1.33, "rev-vdW-DF2": 3.21}], "agreement": {"margin": 0.03, "all methods": {"on_each_member's_sign": {"agree": 2, "disagree": 0}, "on_each_pair's_order": {"agree": 0, "disagree": 1}}, "RPBE against r²SCAN+rVV10": {"on_each_member's_sign": {"agree": 2, "disagree": 0}, "on_each_pair's_order": {"agree": 0, "disagree": 1}, "mean_difference": -2.17, "mean_absolute_difference_as_percent_of_the_mean_size": 59.1, "mean_absolute_difference_in_changes_between_members_as_percent_of_their_mean_size": 225.9}, "rev-vdW-DF2 against r²SCAN+rVV10": {"on_each_member's_sign": {"agree": 2, "disagree": 0}, "on_each_pair's_order": {"agree": 1, "disagree": 0}, "mean_difference": -0.59, "mean_absolute_difference_as_percent_of_the_mean_size": 16.1, "mean_absolute_difference_in_changes_between_members_as_percent_of_their_mean_size": 0.0}}}]}